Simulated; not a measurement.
{"formula": "NaTcCl5", "space_group": "C2/c", "property": "band gap", "method": {"name": "HSE06, without phonons or spin–orbit coupling", "program": "dft", "known_error": "In our one test on a magnet of a 4d or 5d metal HSE06's gap was about 2 eV wider than the measured one, and in 44 magnetic insulators of 3d metals it missed by 0.7 eV on average."}, "notes": ["Whether the gap is direct is judged in the zone of the magnetic cell, which is twice as large as the crystal's primitive cell and folds its bands.", "The remaining notes are on the crystal's structure and ground state.", "r²SCAN+rVV10 can choose the wrong magnetic order, or give one to a crystal that really has none."], "caution": "The crystal's structure or ground state is in some doubt; see the notes after the results.", "structure": {"cell": {"a": 7.421, "b": 10.889, "c": 8.646, "beta": 106.81}, "sites": [["Na", "4e", 0, 0.4007, 0.25], ["Tc", "4a", 0, 0, 0], ["Cl", "4e", 0, 0.0991, 0.25], ["Cl", "8f", 0.1326, 0.1809, 0.6245], ["Cl", "8f", 0.197, 0.4206, 0.9673]], "relaxed_in": "r²SCAN+rVV10", "starting_structure": "a calculated one from the Alexandria database"}, "values": {"band_gap_eV": 2.23, "gap_type": "indirect", "least_direct_gap_eV": 2.48}, "ground_state": {"method": "r²SCAN+rVV10", "program": "dft", "energy_above_hull_meV_per_atom": 48, "band_gap_eV": 1.29, "magnetic_order": "antiferromagnetic"}, "notes_on_the_results": {"notes": ["The remaining notes are on the crystal's structure and ground state.", "The crystal's relaxation moved far from the starting structure.", "The crystal's strongest bonds, judged by their lengths, formed layers before its relaxation, and now form a three-dimensional network."]}, "run_times": {"this_property": ["HSE06 single point with band energies (28 atoms, 12 k-points, bands at 8 k-points, spin-polarised): 88 s on 32 vCPUs (Intel Xeon)."]}}